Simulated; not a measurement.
{"formula": "Cs4HgSb2", "space_group": "R-3m", "property": "effective masses", "method": {"name": "r²SCAN+rVV10 without spin–orbit coupling or phonons, as the bare bands' conductivity masses, averaged over each edge's carriers at 300 K", "program": "The DFT code and BoltzTraP2 26.3.1", "known_error": "In our tests against HSE06 with spin–orbit coupling, r²SCAN's mean masses were 8% off for the electrons of 12 semiconductors and 13% off for the holes of nine, which were mostly too light."}, "notes": ["A carrier's mass is the harmonic mean over directions.", "The distance to the next band is the least at one k-point, among the states within 0.1 eV of the edge.", "Spin–orbit coupling on its heavy atoms can change the masses markedly.", "Coordinates of k are in the reciprocal axes of the conventional cell.", "The remaining notes are on the crystal's structure and ground state.", "Without spin–orbit coupling, a narrow gap in r²SCAN+rVV10 of a compound of Sb, Te, Hg or Tl can be too wide as well as too narrow."], "values": {"electron_mass_mₑ": 0.31, "electron_masses_by_direction_mₑ": {"in the ab plane": 0.33, "along c": 0.27}, "electron_density_of_states_mass_mₑ": 0.3, "effective_density_of_conduction_states_at_300_K_per_cm3": 4.2e+18, "conduction_bottom_at": "Γ", "distance_to_the_next_conduction_band_eV": 0.71, "hole_mass_mₑ": 1.5, "hole_masses_by_direction_mₑ": {"in the ab plane": 1.5, "along c": 1.4}, "hole_density_of_states_mass_mₑ": 2.9, "effective_density_of_valence_states_at_300_K_per_cm3": 1.3e+20, "valence_top_at": "zone-boundary point k = (0.5, 0, 0.5)", "distance_to_the_next_valence_band_eV": 0.23}, "structure": {"cell": {"a": 6.451, "c": 31.14}, "sites": [["Cs", "6c", 0, 0, 0.2067], ["Cs", "6c", 0, 0, 0.3749], ["Hg", "3a", 0, 0, 0], ["Sb", "6c", 0, 0, 0.0853]], "relaxed_in": "r²SCAN+rVV10", "starting_structure": "a calculated one from the Open Quantum Materials Database"}, "ground_state": {"method": "r²SCAN+rVV10", "program": "dft", "energy_above_hull_meV_per_atom": 0, "magnetic_order": "none"}, "run_times": {"this_property": ["r²SCAN+rVV10 single point with band energies, 2 runs (7 atoms, 36 k-points): 7 s (bands at 28 k-points) and 11 s (bands at 22 k-points) on 4 vCPUs (AMD EPYC).", "r²SCAN+rVV10 single point with band energies, 4 runs (7 atoms, 36 k-points): from 9 s (bands at 110 k-points) to 14 s (bands at 320 k-points) on 16 vCPUs (AMD EPYC), summing to 47 s.", "BoltzTraP2, band interpolation and Boltzmann transport (7 atoms, 4 bands, 297 irreducible k-points): 10 s on 4 vCPUs (AMD EPYC).", "Together these used 14 vCPU-minutes."]}}